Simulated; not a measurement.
{"formula": "PtS2", "space_group": "P6_3mc", "property": "electric field gradients and quadrupole couplings", "method": {"name": "r²SCAN+rVV10", "program": "dft", "known_error": "In our tests on 74 crystals, 83 quadrupole couplings of various elements lay typically 10% from the measured ones, and within 25% four times in five, though small ones can be far off."}, "notes": ["The gradients are for atoms at rest. Vzz is the tensor's principal value of largest size. A coupling is the size of eQVzz/h, for the isotope's tabulated quadrupole moment Q (Stone, IAEA, INDC(NDS)-0833, 2021). A site's number counts its element's sites in the structure's order.", "Spin–orbit coupling is left out, which can move the gradients at and beside Pt. In our tests it moved some heavy elements' by next to nothing, and Bi's in Bi₂Se₃ by over half."], "caution": "The crystal's structure or ground state is in some doubt; see the notes after the results.", "values": {"sites": {"Pt": {"Vzz_1e21_V_per_m2": null}, "S1": {"Vzz_1e21_V_per_m2": -5.71, "asymmetry": 0.0, "Vzz_axis": "along c", "isotope": "33S", "quadrupole_coupling_size_MHz": 9.59, "highest_NQR_line_MHz": 4.79}, "S2": {"Vzz_1e21_V_per_m2": -6.2, "asymmetry": 0.0, "Vzz_axis": "along c", "isotope": "33S", "quadrupole_coupling_size_MHz": 10.4, "highest_NQR_line_MHz": 5.2}}}, "structure": {"cell": {"a": 3.538, "c": 10.69}, "sites": [["Pt", "2b", "1/3", "2/3", 0], ["S", "2a", 0, 0, 0.1159], ["S", "2b", "1/3", "2/3", 0.3845]], "relaxed_in": "r²SCAN+rVV10", "starting_structure": "a calculated one from the Open Quantum Materials Database"}, "ground_state": {"method": "r²SCAN+rVV10", "program": "dft", "energy_above_hull_meV_per_atom": 0, "magnetic_order": "none"}, "notes_on_the_results": {"notes": ["In 10²¹ V/m², Vzz comes out as +8.9 (asymmetry 0.00) at Pt. That isn't given as a value, since it's what is left of large parts that cancel, on which our codes have disagreed.", "By Löwdin's projections, S1's p orbital along the axis of Vzz holds 1.56 electrons, and the two across it 1.42 each on average; S2's p orbital along the axis of Vzz holds 1.56 electrons, and the two across it 1.42 each on average. These counts move charge from anions to cations, so they compare only between sites with like neighbours, and to about 0.03 electron. In our tests an imbalance of under 0.2 electron followed the gradient poorly.", "The remaining notes are on the crystal's structure and ground state.", "At its size, the gap in r²SCAN+rVV10 is typically 20 to 40% too narrow, by our tests, and can be under half the real one."]}, "run_times": {"this_property": ["r²SCAN+rVV10 single point with electric field gradients (6 atoms, 484 k-points): 12 s on 4 vCPUs (AMD EPYC).", "r²SCAN+rVV10 single point (6 atoms, 484 k-points): 9 s on 4 vCPUs (AMD EPYC).", "Together these used 84 vCPU-seconds."]}}